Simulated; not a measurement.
{"formula": "K2PtAs2", "space_group": "Cmcm", "property": "orbital make-up of the electronic states", "method": {"name": "r²SCAN+rVV10, with Löwdin's projections of the states", "program": "our DFT code", "known_error": "In our tests on 61 crystals, our DFT code and VASP agreed within 0.05 eV on a centre and 1 point on a share nine times in ten, but another choice of orbitals often changes a share by 10 to 60% of itself, and typically moves a centre by 0.1 eV, or by 0.3 for an early metal's d and 0.7 for a metal's p."}, "notes": ["Our DFT code projects the states on free atoms' orbitals, made orthogonal by Löwdin's method, and our own script averages over energy, so counts and shares are approximate.", "A shell's centre is the mean energy of the middle 80% of its filled states, over all its element's atoms, and its marks are the means around their 10% and 90% points. Its count includes its share of the bonds, so a formally empty shell has one too.", "Energies are from the valence-band top, and states are counted down to −12 eV, or −17 for K 3p, As 4s and As 4p. A shell may have gaps between its marks, so its centre is a mean and needn't be a level. Weight in a distant band can pull a mark far out, and the centre too.", "The shares of the highest filled and the lowest empty state are means over any states that are degenerate with them. Those within 0.3 eV can differ, since a flatter band nearby can outweigh that state.", "The rest of the states lies in shells that aren't named, such as most elements' outer s, or in no orbital, as between the atoms. Most metals' empty p shells aren't projected on, so their neighbours' counts and shares take in part of that weight.", "These states are calculated without spin–orbit coupling, which would split Pt 5d."], "caution": "The crystal's structure or ground state is in some doubt; see the notes after the results.", "values": {"filled_shells": {"K 3p": {"electrons_per_atom": 6.0, "centre_eV": -15.4, "lower_mark_eV": -15.6, "upper_mark_eV": -15.2}, "Pt 5d": {"electrons_per_atom": 9.0, "centre_eV": -3.22, "lower_mark_eV": -5.2, "upper_mark_eV": -1.4}, "As 4s": {"electrons_per_atom": 1.7, "centre_eV": -11.24, "lower_mark_eV": -13.6, "upper_mark_eV": -6.8}, "As 4p": {"electrons_per_atom": 3.8, "centre_eV": -3.37, "lower_mark_eV": -6.7, "upper_mark_eV": -1.2}}, "shares_within_0.3_eV_of_the_valence_band_top_percent": {"Pt 5d": 71, "As 4p": 20, "the rest": 9}, "shares_within_0.3_eV_of_the_conduction_band_bottom_percent": {"As 4p": 75, "Pt 5d": 7, "As 4s": 3, "the rest": 15}, "shares_of_the_highest_filled_state_percent": {"Pt 5d": 75, "As 4p": 19, "the rest": 6}, "shares_of_the_lowest_empty_state_percent": {"As 4p": 78, "Pt 5d": 7, "As 4s": 1, "the rest": 14}}, "structure": {"cell": {"a": 6.339, "b": 14.304, "c": 6.02}, "sites": [["K", "4c", 0, 0.203, 0.25], ["K", "4c", 0, 0.5806, 0.25], ["Pt", "4a", 0, 0, 0], ["As", "8g", 0.1913, 0.888, 0.25]], "relaxed_in": "r²SCAN+rVV10", "starting_structure": "a calculated one from the Materials Project"}, "ground_state": {"method": "r²SCAN+rVV10", "program": "our DFT code", "energy_above_hull_meV_per_atom": 8, "magnetic_order": "none"}, "notes_on_the_results": {"notes": ["The highest energy at which K 3p holds most of the states is −15.17 eV, and the next band begins 1.25 eV above that.", "The remaining notes are on the crystal's structure and ground state.", "In r²SCAN+rVV10, a gap as narrow as this crystal's is often half the real one, or less."]}, "run_times": {"this_property": ["Our DFT code, r²SCAN+rVV10 single point with density of states (10 atoms, 5×5×5 k-mesh, 900-point k-mesh for the density of states): 22 s on 16 vCPUs (AMD EPYC)."]}}